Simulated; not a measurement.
{"title": "Co-reactant's ligand exchange, on hydroxylated β-Ga₂O₃(010), with 5.8 terminal OH and 5.8 bridging OH per nm²: first SnBr₄ binds at O–H and loses Br as HBr; and in this step H₂O replaces the grafted group's Br with OH, releasing HBr", "sort": "co-reactant's ligand exchange", "process": "Steps of this sort occur in a co-reactant's half-cycle of atomic layer deposition. These molecules and this surface are one of many combinations that were calculated for comparison, and need not be a working process.", "equation": "O–SnBr₃* + H₂O → O–SnBr₂(OH)* + HBr", "notation": "A star marks what is bound to the surface. The atoms before a grafted atom count the surface's hydrogens that its ligands have taken, and it may be bonded to more.", "surface": "hydroxylated β-Ga₂O₃(010), with 5.8 terminal OH and 5.8 bridging OH per nm², carrying the product of O–H* + SnBr₄ → O–SnBr₃* + HBr. Its Sn atom is bonded to one O and two OH of the face's own", "molecules": ["SnBr₄, tin tetrabromide", "H₂O, water", "HBr, hydrogen bromide"], "series": [{"series": "on several surfaces: first SnBr₄ binds at X–H and loses Br as HBr; and in this step H₂O replaces the grafted group's Br with OH, releasing HBr", "what_changes": "the surface", "here": "hydroxylated β-Ga₂O₃(010), with 5.8 terminal OH and 5.8 bridging OH per nm²"}, {"series": "on hydroxylated β-Ga₂O₃(010), with 5.8 terminal OH and 5.8 bridging OH per nm²: first SnL₄ binds at O–H and loses L as HL; and in this step H₂O replaces the grafted group's L with OH, releasing HL", "what_changes": "the ligand L", "here": "Br"}], "method": {"slab": "The slab was cut from the bulk crystal, with 6 planes, of which the lowest 2 are held. Water was split on it, at places that were sought with the learned potential PET-MAD and ranked in r²SCAN+rVV10. Its back has the same ending, which is held too. The cell has r²SCAN+rVV10's own lattice constants. For this record DFT relaxed all but the 64 held atoms of the slab's 171 (Ga₄₈SnH₃₁O₈₈Br₃), in a periodic cell of 11.59 by 12.21 Å at 104° (1.37 nm²) that is 30 Å high.", "dft": "Plane-wave PAW DFT in our DFT code, with a cutoff of 540 eV (around which the plane waves fade out), the Γ point alone, Gaussian smearing of 0.01 eV and a dipole correction. Each gas is one molecule in a box, at the same cutoff. Structures were converged on r²SCAN+rVV10's own forces, to 0.03 eV/Å unless a doubt says otherwise, by our optimiser, in which a learned potential only chooses the next point. Each energy is then a single point with a search for lower electronic states, magnetic ones included. The values in HSE06-D3(BJ), rev-vdW-DF2, RPBE and ωB97M-V are such single points on r²SCAN+rVV10's structures, and not those methods' own minima or saddles. RPBE has no dispersion term, so can put a state that dispersion binds, as it does a large adsorbed molecule, far too high.", "search": "Paths were searched with the potential PET-MAD (PET-MAD-S 1.6, learned from r²SCAN without spin), with D3(BJ) added. From 10 choices of reacting atoms it relaxed 224 poses with the bonds half made, tried to climb from 36 of them to saddles, and drove the bonds from 20 other starts, and found 12 paths, repeats included. The choices were of these sorts: at the grafted Sn, with the molecule's hydrogen going straight to the Br; at the grafted Sn, with the molecule's proton passed on by an OH bonded to one Ga and one Sn; at the grafted Sn, with the molecule's proton passed on by an OH bonded to one Ga; at the grafted Sn, with the molecule's proton passed on by an OH bonded to two Ga. A second learned potential made 177 further searches for saddles and relaxed 200 poses of the adsorbed gas. 6 of the lowest paths were then tried in DFT. The record gives one that runs downhill from the gas if there is one, and otherwise the lowest, preferring those without side reactions. Each saddle has a negative curvature in DFT, and was followed down on both sides. A lower path, or another reaction altogether, may exist. Any barrier between the gas and the path's start wasn't searched for in DFT.", "zero_point_terms": "They are harmonic, from the vibrations of 12 atoms at and around the reacting bonds, with all the others held. Each is for r²SCAN+rVV10's own states, and needn't suit a method whose value is between others.", "warnings": "The optimiser's points go through the program's interface for dynamics, which can warn of a trajectory's energy whenever the search jumps to an unrelated structure. A real change of electronic state at a given structure shows against its single point, and is then listed as a doubt."}, "known_errors": ["This sort of step missed our check against measurements. Against 4 measured apparent activation energies, of silanes with silica's OH and of water with Al–CH₃, with zero-point terms added, r²SCAN+rVV10 was off by 0.27 eV on average (31% of their mean size), and too low in 2. On the same structures the error was 0.26 eV (30%) in HSE06-D3(BJ), 0.28 eV (33%) in rev-vdW-DF2, 0.48 eV (56%) in RPBE. Of 5 differences over 0.3 eV between those cases, r²SCAN+rVV10 had the right sign in 3, and was off by 0.45 eV (55%) on average. One reference was measured in supercritical CO₂, and one is our slope through two measured rates. No barrier of a metal precursor, or on a nitride, was checked. As a rough test of energies, one molecule's ligand exchanges in r²SCAN+rVV10 released this share of a whole cycle's measured heat, which includes the film's condensation: 72% for Al₂O₃.", "In 97 random steps of this kind, searched with one potential, a second search with twice the tries found a path more than 0.1 eV lower, or one with no barrier, in 16, where barriers averaged 0.9 eV. Three slower ones hadn't ended, and neither search can find a mechanism that wasn't among its routes.", "On our structures, mostly of non-metals, VASP's single points repeated 133 of r²SCAN+rVV10's barriers to 0.008 eV on average (1% of their mean size), and 159 reaction energies to 0.012 eV (1%). A finer k-mesh moved such values by under 0.01 eV on average (under 1%), and by 0.17 eV at most.", "Energies are electronic ones, extrapolated to no smearing, with no zero-point, thermal or entropy terms and no spin–orbit coupling. They hold for this slab and coverage, and the slab's size wasn't varied for this case."], "doubts": ["Some of these results are doubtful; see the notes after them."], "reacting_bonds": {"site_and_mechanism": "at the grafted Sn, with the molecule's hydrogen going straight to the Br", "bonds_to_form": ["H173–Br169", "Sn168–O172"], "bonds_to_break": ["O172–H173"], "bonds_free_to_break_or_stay": ["Sn168–Br169"]}, "outcome": "One saddle was found on the path. After that the atoms had to be dragged into the product's bonding, and fell out of it when they were let go, so the path's end is no minimum. The path's end lies 0.42 eV above the saddle, so the whole step needs more than its barrier. The path's largest rise is from the adsorbed complex to the products apart.", "values": [{"quantity": "barrier, for a part of the step", "definition": "The energy of the saddle less that of the adsorbed complex. The path itself starts 1.03 eV above the latter, and no barrier between those two was calculated.", "eV": {"r²SCAN+rVV10": 1.23, "HSE06-D3(BJ)": 1.18, "rev-vdW-DF2": 1.09, "RPBE": 0.77, "ωB97M-V": 1.28}, "agreement": "The slab's 4 methods with dispersion span 0.19 eV, or 15% of r²SCAN+rVV10's value.", "zero_point_term_to_add_eV": {"r²SCAN+rVV10": -0.06}}, {"quantity": "saddle's energy from the gas, for a part of the step", "definition": "The energy of the saddle less that of the reactants apart. It's negative where the saddle lies below the gas's level.", "eV": {"r²SCAN+rVV10": 0.22, "HSE06-D3(BJ)": 0.34, "rev-vdW-DF2": 0.3, "RPBE": 0.62, "ωB97M-V": 0.35}, "agreement": "The slab's 4 methods with dispersion agree on the sign, and span 0.13 eV, or 59% of r²SCAN+rVV10's value. RPBE, without dispersion, has the same sign as r²SCAN+rVV10.", "zero_point_term_to_add_eV": {"r²SCAN+rVV10": 0.09}}, {"quantity": "largest rise", "definition": "Each method's own largest rise from one state to a later one, between the reactants and the products, among the states that it calculated. In r²SCAN+rVV10 it's from the adsorbed complex to the products apart.", "eV": {"r²SCAN+rVV10": 1.73, "HSE06-D3(BJ)": 1.68, "rev-vdW-DF2": 1.49, "RPBE": 0.77, "ωB97M-V": 1.72}, "agreement": "The slab's 4 methods with dispersion span 0.24 eV, or 14% of r²SCAN+rVV10's value.", "zero_point_term_to_add_eV": {"r²SCAN+rVV10": -0.21}}, {"quantity": "adsorption energy", "definition": "The energy of the adsorbed complex less that of the reactants apart. It's negative where the gas binds, before it reacts. Only places near the reacting sites were searched.", "eV": {"r²SCAN+rVV10": -1.01, "HSE06-D3(BJ)": -0.84, "rev-vdW-DF2": -0.8, "RPBE": -0.15, "ωB97M-V": -0.93}, "agreement": "The slab's 4 methods with dispersion agree on the sign, and span 0.21 eV, or 21% of r²SCAN+rVV10's value. RPBE, without dispersion, has the same sign as r²SCAN+rVV10.", "zero_point_term_to_add_eV": {"r²SCAN+rVV10": 0.14}}, {"quantity": "reaction energy", "definition": "The energy of the products apart less that of the reactants apart. It's negative where the step releases energy. The surface after was relaxed from this path's end, and may not be in its lowest form.", "eV": {"r²SCAN+rVV10": 0.71, "HSE06-D3(BJ)": 0.84, "rev-vdW-DF2": 0.7, "RPBE": 0.61, "ωB97M-V": 0.79}, "agreement": "The slab's 4 methods with dispersion agree on the sign, and span 0.14 eV, or 20% of r²SCAN+rVV10's value. RPBE, without dispersion, has the same sign as r²SCAN+rVV10.", "zero_point_term_to_add_eV": {"r²SCAN+rVV10": -0.07}}, {"quantity": "reaction energy to the lowest product found", "definition": "The same equation's energy, to the lowest product of a separate search over sites and conformers, which a learned potential proposed and DFT relaxed. No path to that product was calculated. This case's series take this value. Its route or site, before it relaxed: at the grafted Sn, with the molecule's hydrogen going straight to the Br. In it Sn168 is bonded to O135, O172, O153, O155, Br169 and Br170; O172 is bonded to H174, Sn168 and Ga126.", "eV": {"r²SCAN+rVV10": 0.43, "HSE06-D3(BJ)": 0.62, "rev-vdW-DF2": 0.46, "RPBE": 0.37, "ωB97M-V": 0.44}, "agreement": "The slab's 4 methods with dispersion agree on the sign, and span 0.19 eV, or 44% of r²SCAN+rVV10's value. RPBE, without dispersion, has the same sign as r²SCAN+rVV10."}], "notes": ["Where two minima follow each other on the path, the saddle between them wasn't located. They can differ in conformation or in bonding.", "No rate is given, since the barrier or the vibrations that were calculated don't support one."], "states": {"about": "All of these are r²SCAN+rVV10's, unless a key names another method. An atom's number is its place in the cell, and a bonded neighbour is any atom within about 1.3 times the sum of the covalent radii, which at a saddle can be a mere contact. Energies count from the surface before the step, with any arriving gas far away. An imaginary wavenumber is from DFT's curvature along a direction that the optimiser's model gave, so its size is a lower limit. Stiff vibrations are the harmonic ones above 1300 cm⁻¹, of the atoms around the reacting bonds alone. A slab's gap and edges are those of the whole thin slab at its k-points, surface states and underside included, so they aren't the material's own. Where a molecule has no bound empty level, its LUMO is a state of its box. The dipole is the whole cell's, and is positive where its positive end is on top.", "in_order": [{"state": "the surface before the step", "is": "a minimum", "lengths_Å": {"Sn168–Br169": 2.51}, "stiff_vibrations_per_cm": [3766, 3767], "bonded_neighbours_Å": {"Sn168": "O135 2.05, O153 2.15, O155 2.19, Br169 2.51, Br170 2.57, Br171 2.58", "Br169": "Sn168 2.51"}, "bader_charges_e": {"Sn168": 2.18, "Br169": -0.51}, "gap_eV": {"r²SCAN+rVV10": 3.36, "HSE06-D3(BJ)": 4.26}, "band_edges_from_the_vacuum_eV": {"r²SCAN+rVV10": {"highest_filled": -7.42, "lowest_empty": -4.06}, "HSE06-D3(BJ)": {"highest_filled": -8.0, "lowest_empty": -3.73}}, "dipole_e_Å": -0.45}, {"state": "the arriving gas", "is": "a molecule of H₂O", "lengths_Å": {"O172–H173": 0.96}, "stiff_vibrations_per_cm": [1642, 3811, 3913], "bonded_neighbours_Å": {"O172": "H173 0.96, H174 0.96", "H173": "O172 0.96"}, "bader_charges_e": {"O172": -1.13, "H173": 0.57}, "homo_lumo_gap_eV": {"r²SCAN+rVV10": 7.22, "HSE06-D3(BJ)": 7.97}}, {"state": "the adsorbed complex", "is": "a minimum off the path, the lowest that was found with the gas whole, which may lie at another site", "energy_eV": -1.01, "lengths_Å": {"O172–H173": 0.97, "O172–Ga125": 2.09, "H173–Ga125": 2.51}, "stiff_vibrations_per_cm": [1634, 3508, 3716, 3731, 3770], "bonded_neighbours_Å": {"Ga125": "O132 1.90, O105 1.92, O153 1.96, O137 1.97, O113 2.03, O172 2.09", "O172": "H173 0.97, H174 0.98, Ga125 2.09", "H173": "O172 0.97"}, "bader_charges_e": {"Ga125": 2.06, "O172": -1.22, "H173": 0.62, "sum over the atoms from the gas": 0.04}, "gap_eV": {"r²SCAN+rVV10": 3.39, "HSE06-D3(BJ)": 4.29}, "dipole_e_Å": -0.44, "other_bonds_since_the_reactants": "Ga125–O172 formed"}, {"state": "the path's start", "is": "a minimum", "energy_eV": 0.02, "lengths_Å": {"H173–Br169": 2.66, "Sn168–O172": 2.75, "O172–H173": 0.97, "Sn168–Br169": 2.6}}, {"state": "the saddle", "is": "a saddle", "energy_eV": 0.22, "lengths_Å": {"H173–Br169": 2.19, "Sn168–O172": 2.3, "O172–H173": 0.99, "Sn168–Br169": 3.14}, "angles_deg": {"O172–H173–Br169": 137, "Sn168–Br169–H173": 56, "H173–O172–Sn168": 99, "Br169–Sn168–O172": 64}, "imaginary_wavenumber_per_cm": 69, "stiff_vibrations_per_cm": [1561, 3242, 3737, 3743, 3759], "bonded_neighbours_Å": {"Sn168": "O135 2.06, O153 2.09, O155 2.13, O172 2.30, Br170 2.57, Br171 2.67, Br169 3.14", "Br169": "Sn168 3.14", "O172": "H174 0.97, H173 0.99, Sn168 2.30", "H173": "O172 0.99"}, "bader_charges_e": {"Sn168": 2.3, "Br169": -0.68, "O172": -1.2, "H173": 0.62}, "gap_eV": {"r²SCAN+rVV10": 2.82, "HSE06-D3(BJ)": 3.61}, "dipole_e_Å": -0.17}, {"state": "intermediate 1", "is": "a minimum", "energy_eV": -0.2, "lengths_Å": {"H173–Br169": 2.04, "Sn168–O172": 2.17, "O172–H173": 1.03, "Sn168–Br169": 4.16}}, {"state": "the path's end", "is": "no minimum, but the point to which the atoms were dragged", "energy_eV": 0.64, "lengths_Å": {"H173–Br169": 1.42, "Sn168–O172": 1.97, "O172–H173": 2.85, "Sn168–Br169": 5.48}}, {"state": "the surface after the step", "is": "a minimum", "lengths_Å": {"Sn168–O172": 1.97}, "stiff_vibrations_per_cm": [3763, 3778, 3817], "bonded_neighbours_Å": {"Sn168": "O172 1.97, O135 2.05, O153 2.14, O155 2.15, Br170 2.59, Br171 2.64", "O172": "H174 0.96, Sn168 1.97"}, "bader_charges_e": {"Sn168": 2.36, "O172": -1.19}, "gap_eV": {"r²SCAN+rVV10": 3.27, "HSE06-D3(BJ)": 4.17}, "band_edges_from_the_vacuum_eV": {"r²SCAN+rVV10": {"highest_filled": -7.14, "lowest_empty": -3.88}, "HSE06-D3(BJ)": {"highest_filled": -7.7, "lowest_empty": -3.53}}, "dipole_e_Å": -0.35}, {"state": "the leaving gas", "is": "a molecule of HBr", "lengths_Å": {"H173–Br169": 1.42}, "stiff_vibrations_per_cm": [2637], "bonded_neighbours_Å": {"Br169": "H173 1.42", "H173": "Br169 1.42"}, "bader_charges_e": {"Br169": -0.13, "H173": 0.13}, "homo_lumo_gap_eV": {"r²SCAN+rVV10": 6.8, "HSE06-D3(BJ)": 7.32}}]}, "structures": {"about": "Positions in Å of the reacting groups and the atoms that hold them, with the vacuum along +z. The slab is periodic in its plane, so two bonded atoms may be printed a cell apart. The minima and saddles are r²SCAN+rVV10's.", "the path's start": "O135 5.71 5.98 15.77; O153 4.16 4.04 17.05; O155 4.68 7.77 17.12; Sn168 5.10 5.77 17.76; Br169 2.89 6.14 19.07; Br170 6.65 6.92 19.42; Br171 7.25 3.88 17.78; O172 4.84 3.85 19.70; H173 4.35 4.34 20.37; H174 5.69 3.60 20.09", "the saddle": "O135 5.82 5.96 15.72; O153 4.14 4.09 17.11; O155 4.58 7.61 17.07; Sn168 5.32 5.71 17.70; Br169 2.41 6.20 18.78; Br170 6.88 7.22 19.07; Br171 7.23 3.85 17.88; O172 4.86 4.79 19.75; H173 3.99 5.24 19.93; H174 5.51 5.13 20.38", "the surface after the step": "O135 5.81 5.97 15.69; O153 4.15 4.21 17.10; O155 4.53 7.57 17.12; Sn168 5.51 5.75 17.70; Br170 7.30 7.43 18.53; Br171 7.27 3.79 17.94; O172 4.56 5.50 19.41; H174 5.05 5.89 20.14"}, "notes_on_the_results": {"doubts": ["The path's start lies 1.03 eV above the adsorbed complex. No path up to it was converged, so a higher saddle may lie there. Or a much easier way may start from that complex.", "In the adsorbed complex, from which the barrier counts, the gas is bonded to Ga125 and not to the reacting site. It binds there by 1.01 eV in r²SCAN+rVV10, so much of that value may be its release, and not the reaction's own barrier."]}, "run_times": ["search for the lowest product with the learned potential PET-MAD and D3(BJ), 2 runs (173 to 174 atoms): 682 to 694 s each on 16 vCPUs (AMD EPYC, Intel Xeon).", "first guesses at the step's saddles with the learned potential PET-MAD and D3(BJ), 2 runs (173 to 174 atoms): 534 to 754 s each on 16 vCPUs (AMD EPYC).", "relaxations with a learned potential, and not DFT, 3 runs (171 to 174 atoms): 40 to 61 s each on one shared H100.", "checks of the proposed structures with the learned potential PET-MAD and D3(BJ), 3 runs (173 to 174 atoms): 43 to 274 s each on 8 vCPUs (AMD EPYC, Intel Xeon).", "r²SCAN+rVV10 relaxation in our DFT code, with the learned potential PET-MAD choosing the steps, 16 runs (168 to 174 atoms): 39 to 261 s each on 16 vCPUs (AMD EPYC, Intel Xeon).", "r²SCAN+rVV10 single point in our DFT code, with a search for lower electronic states, 20 runs (168 to 174 atoms): 55 to 339 s each on 16 vCPUs (AMD EPYC, AMD EPYC 9755, Intel Xeon, Intel Xeon 6975P-C).", "r²SCAN+rVV10 relaxation of a molecule in our DFT code, with the learned potential PET-MAD choosing the steps, 3 runs (2 to 5 atoms): 12 to 16 s each on 8 vCPUs (AMD EPYC).", "r²SCAN+rVV10 single point of a molecule in our DFT code, with a search for lower electronic states, 3 runs (2 to 5 atoms): 15 to 32 s each on 8 vCPUs (AMD EPYC, AMD EPYC 9755).", "search for the step's paths with the learned potential PET-MAD and D3(BJ) (174 atoms): 7,650 s on 16 vCPUs (AMD EPYC).", "searches for saddles and their ends with a learned potential, and not DFT, 3 runs (174 atoms): 55 to 857 s each on one shared H100.", "turning groups about their bonds, with no energies: 3 s on 4 vCPUs (AMD EPYC).", "r²SCAN+rVV10 search for saddles and their ends in our DFT code, with the learned potential PET-MAD choosing the steps (174 atoms): 8,865 s on 16 vCPUs (Intel Xeon).", "rev-vdW-DF2 single point in our DFT code, with a search for lower electronic states, 2 runs (171 to 172 atoms): 69 to 87 s each on 16 vCPUs (AMD EPYC, Intel Xeon).", "RPBE single point in our DFT code, with a search for lower electronic states, 2 runs (171 to 172 atoms): 54 to 70 s each on 16 vCPUs (AMD EPYC, Intel Xeon 6975P-C).", "HSE06-D3(BJ) single point in our DFT code, with a search for lower electronic states, 2 runs (171 to 172 atoms): 416 to 520 s each on 16 vCPUs (Intel Xeon).", "ωB97M-V single point in our DFT code, with a search for lower electronic states (172 atoms): 1,009 s on 16 vCPUs (AMD EPYC).", "rev-vdW-DF2 single point of a molecule in our DFT code, with a search for lower electronic states, 2 runs (2 to 3 atoms): 11 to 13 s each on 8 vCPUs (AMD EPYC).", "RPBE single point of a molecule in our DFT code, with a search for lower electronic states, 2 runs (2 to 3 atoms): 6 to 12 s each on 8 vCPUs (AMD EPYC).", "HSE06-D3(BJ) single point of a molecule in our DFT code, with a search for lower electronic states, 2 runs (2 to 3 atoms): 12 to 23 s each on 8 vCPUs (AMD EPYC).", "ωB97M-V single point of a molecule in our DFT code, with a search for lower electronic states, 2 runs (2 to 3 atoms): 34 to 35 s each on 8 vCPUs (AMD EPYC).", "ωB97M-V single point in our DFT code, with a search for lower electronic states (171 atoms): 40 s on one H100.", "rev-vdW-DF2 single points on 3 structures in our DFT code, with a search for lower electronic states (174 atoms): 410 s on 16 vCPUs (Intel Xeon).", "RPBE single points on 3 structures in our DFT code, with a search for lower electronic states (174 atoms): 149 s on 16 vCPUs (AMD EPYC).", "HSE06-D3(BJ) single points on 3 structures in our DFT code, with a search for lower electronic states (174 atoms): 65 s on one H100.", "ωB97M-V single points on 3 structures in our DFT code, with a search for lower electronic states (174 atoms): 6,621 s on 16 vCPUs (Intel Xeon).", "r²SCAN+rVV10 force constants by finite differences in our DFT code, 4 runs (171 to 174 atoms): 1,000 to 3,638 s each on 16 vCPUs (AMD EPYC 9755, Intel Xeon, Intel Xeon 6975P-C).", "r²SCAN+rVV10 force constants by finite differences in our DFT code, 2 runs (2 to 3 atoms): 26 to 35 s each on 8 vCPUs (AMD EPYC)."]}